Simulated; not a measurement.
{"formula": "C3H7N11O2", "space_group": "Cc", "property": "Bader charges", "method": {"name": "r²SCAN+rVV10, with Bader's analysis of the density", "program": "our DFT code", "known_error": "In our tests on over 100 crystals, our DFT code's and VASP's mean charges of an element differed by 0.01 e in the median, and by about 0.3 e at most, in perchlorates, where our DFT code's match a calculation with all the electrons."}, "notes": ["Sites are numbered by element in the order of the structure's list, and are given only where an element's atoms differ by 0.05 e or more.", "A Bader charge is not an oxidation state: in a salt it's usually smaller, and in an alloy it also counts how the atoms share the space.", "Our own script averages the atoms' charges, and gives any maximum of the density on a bond between two like atoms of a non-metal or metalloid to those atoms."], "caution": "The crystal's structure or ground state is in some doubt; see the notes after the results.", "values": {"mean_charges_e": {"C": 1.54, "H": 0.5, "O": -0.56, "N": -0.63}, "charges_of_unlike_sites_e": {"C1": 1.59, "C2": 1.53, "C3": 1.5, "H1": 0.52, "H2": 0.49, "H3": 0.46, "H4": 0.52, "H5": 0.51, "H6": 0.52, "H7": 0.46, "N1": -0.84, "N2": -0.76, "N3": -0.45, "N4": -0.7, "N5": -0.57, "N6": -0.96, "N7": -0.7, "N8": 0.64, "N9": -0.69, "N10": -0.62, "N11": -1.33}, "mean_basin_volumes_Å3": {"C": 5.1, "H": 2.7, "O": 15.9, "N": 12.8}}, "structure": {"cell": {"a": 14.128, "b": 3.52, "c": 17.716, "beta": 108.57}, "sites": [["C", "4a", 0, 0.0058, 0], ["C", "4a", 0.1926, 0.0602, 0.533], ["C", "4a", 0.2285, 0.2157, 0.149], ["H", "4a", 0.03, 0.0146, 0.7469], ["H", "4a", 0.0672, 0.3582, 0.693], ["H", "4a", 0.1126, 0.5068, 0.825], ["H", "4a", 0.3619, 0.4219, 0.9204], ["H", "4a", 0.3661, 0.3338, 0.5086], ["H", "4a", 0.4445, 0.1669, 0.19], ["H", "4a", 0.4931, 0.0254, 0.8197], ["O", "4a", 0.253, 0.3308, 0.8246], ["O", "4a", 0.3663, 0.394, 0.2842], ["N", "4a", 0.0194, 0.2976, 0.7247], ["N", "4a", 0.042, 0.432, 0.289], ["N", "4a", 0.0405, 0.1823, 0.4467], ["N", "4a", 0.0518, 0.1555, 0.0702], ["N", "4a", 0.1356, 0.2102, 0.4637], ["N", "4a", 0.1512, 0.1111, 0.0841], ["N", "4a", 0.205, 0.4058, 0.2068], ["N", "4a", 0.2783, 0.4875, 0.273], ["N", "4a", 0.2914, 0.0656, 0.5644], ["N", "4a", 0.314, 0.1036, 0.136], ["N", "4a", 0.4017, 0.477, 0.4752]], "relaxed_in": "r²SCAN+rVV10", "starting_structure": "a measured one from the Crystallography Open Database"}, "ground_state": {"method": "r²SCAN+rVV10", "program": "our DFT code", "energy_above_hull_meV_per_atom": 422, "magnetic_order": "none"}, "notes_on_the_results": {"notes": ["The remaining notes are on the crystal's structure and ground state.", "Its volume ends 5% smaller than in the measured structure from which it began. The calculation leaves out thermal and zero-point expansion.", "In our tests on crystals of molecules, so narrow a gap in r²SCAN+rVV10 was typically 25 to 40% narrower than HSE06's, which may itself be too narrow."]}, "run_times": {"this_property": ["Our DFT code, r²SCAN+rVV10 single point with Bader charges (46 atoms, 108 k-points): 28 s on 16 vCPUs (AMD EPYC)."]}}